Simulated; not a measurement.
{"formula": "Ba4Te3Se", "space_group": "Cmmm", "property": "electronic permittivity and Born charges", "method": {"name": "HSE06 perturbation theory, with the ions held, on the structure from r²SCAN+rVV10", "program": "dft", "known_error": "In our tests of HSE06 on 19 crystals without moments, the electronic permittivity was typically 2% from the measured one, and at worst 35% too low."}, "notes": ["The indices and the reflectance, at normal incidence, hold well below the gap and above the vibrations, and the polarisability is by Clausius and Mossotti's relation. A single permittivity is a mean over directions, and the single index and the reflectance follow from the mean electronic permittivity. The principal indices are listed lowest first, and the birefringence is their spread.", "Tensors have x along a and y in the plane of a and b, and a Born tensor is that of the atom at its site's listed position, with a row for each direction of the field. An element's sites are numbered in the structure's order.", "The structure's stability wasn't tested in HSE06.", "The values leave out spin–orbit coupling.", "The remaining notes are on the crystal's structure and ground state.", "The gap in r²SCAN+rVV10 is typically 20 to 30% too narrow, by our tests.", "With spin–orbit coupling a gap in r²SCAN+rVV10 is usually too narrow, so it needn't be nearer the real one than the gap without."], "caution": "Some of these results are doubtful; see the notes after them.", "structure": {"cell": {"a": 9.788, "b": 13.833, "c": 4.888}, "sites": [["Ba", "4g", 0.2403, 0, 0], ["Ba", "4j", 0, 0.2448, 0.5], ["Te", "2c", 0.5, 0, 0.5], ["Te", "4e", 0.25, 0.25, 0], ["Se", "2d", 0, 0, 0.5]], "relaxed_in": "r²SCAN+rVV10", "starting_structure": "a calculated one from the Alexandria database"}, "values": {"electronic_permittivity": 5.13, "refractive_index": 2.27, "principal_refractive_indices": [2.265, 2.266, 2.267], "birefringence": 0.002, "reflectance_below_the_gap": 0.15, "electronic_polarisability_Å3_per_formula_unit": 45.8, "electronic_permittivity_tensor": [[5.13, 0, 0], [0, 5.13, 0], [0, 0, 5.14]], "born_charges_e": [{"site": "Ba1", "mean": 2.53, "tensor": [[2.52, 0, 0], [0, 2.55, 0], [0, 0, 2.52]]}, {"site": "Ba2", "mean": 2.52, "tensor": [[2.54, 0, 0], [0, 2.5, 0], [0, 0, 2.52]]}, {"site": "Te1", "mean": -2.49, "tensor": [[-2.48, 0, 0], [0, -2.52, 0], [0, 0, -2.46]]}, {"site": "Te2", "mean": -2.47, "tensor": [[-2.49, -0.02, 0], [-0.02, -2.44, 0], [0, 0, -2.49]]}, {"site": "Se", "mean": -2.66, "tensor": [[-2.64, 0, 0], [0, -2.69, 0], [0, 0, -2.65]]}]}, "ground_state": {"method": "r²SCAN+rVV10", "program": "dft", "energy_above_hull_meV_per_atom": 15, "magnetic_order": "none"}, "notes_on_the_results": {"notes": ["Those differ slightly, which adds to the error of any difference between the runs, and can by itself fail a check.", "The field's k-mesh was a little too coarse. So HSE06's response is corrected by two thirds of the change that r²SCAN shows from that mesh to a converged one, since HSE06's electronic permittivity changed by about that share in our tests. Uncorrected, the mean electronic permittivity is 5.04."]}, "run_times": {"this_property": ["HSE06 single point (8 atoms, 16 k-points): 20 s on 16 vCPUs (Intel Xeon).", "HSE06 DFPT permittivity and Born charges with their ground state (8 atoms, 16 k-points): 11 min on 16 vCPUs (Intel Xeon).", "r²SCAN DFPT permittivity and Born charges with their ground state (8 atoms, 16 k-points): 2.4 min on 4 vCPUs (Intel Xeon).", "r²SCAN DFPT permittivity and Born charges with their ground state (8 atoms, 54 k-points, further k-points of its own for the field's response): 28 s on 16 vCPUs (AMD EPYC).", "Together these used 3.2 vCPU-hours."]}}